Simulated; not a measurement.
{"formula": "RbPdAlF6", "space_group": "Pnma", "property": "band gap and magnetic moments under pressure", "method": {"name": "r²SCAN, from cells of slightly less and more volume with the shape and atoms relaxed, at 0 K", "program": "dft", "known_error": "In our tests of r²SCAN on nine mostly stiff crystals without moments, the gap's dE/d ln V was on average 1.0 eV from the measured one and its dE/dP 7 meV per GPa, though a soft crystal's error per GPa can be many times that, and those tests say nothing of a magnet's slopes."}, "notes": ["The remaining notes are on the crystal's structure and ground state.", "r²SCAN can choose the wrong magnetic order, or give one to a crystal that really has none."], "caution": "The crystal's structure or ground state is in some doubt; see the notes after the results.", "values": {"gap_slope_with_pressure_meV_per_GPa": -37.8, "gap_slope_with_log_volume_eV": 1.47, "least_direct_gap_slope_with_log_volume_eV": 1.47, "log_moment_slope_with_log_volume": -0.05, "hydrostatic_bulk_modulus_GPa": 38.9}, "structure": {"cell": {"a": 7.265, "b": 7.116, "c": 10.059}, "sites": [["Rb", "4c", 0.03, 0.25, 0.369], ["Pd", "4c", 0.2121, 0.25, 0.7354], ["Al", "4a", 0, 0, 0], ["F", "4c", 0.0365, 0.25, 0.0126], ["F", "4c", 0.4509, 0.25, 0.8595], ["F", "8d", 0.1252, 0.5047, 0.8459], ["F", "8d", 0.2126, 0.5346, 0.0893]], "relaxed_in": "r²SCAN", "starting_structure": "a calculated one from the Materials Project"}, "ground_state": {"method": "r²SCAN", "program": "dft", "energy_above_hull_meV_per_atom": 0, "band_gap_eV": 1.87, "magnetic_order": "antiferromagnetic"}, "notes_on_the_results": {"notes": ["With 2% less and more volume (steps of 0.02 in ln V), and the shape and atoms relaxed, in the same magnetic order, the pressure changes by +0.84 and −0.72 GPa, which is a bulk modulus of 38.9 GPa. Each 1% of volume changes a by 0.58%, b by 0.20% and c by 0.22%.", "The r²SCAN gap changes by −29 meV when squeezed and by +30 meV when stretched, so dE/d ln V is 1.47 eV and dE/dP is −37.8 meV per GPa.", "The gap stays direct, so the least direct gap has nearly the same slope.", "The integral of the spin density's size, which is 0.22 μB per atom, changes by +0.11% when squeezed and by −0.11% when stretched, so d ln m/d ln V is −0.05.", "The remaining notes are on the crystal's structure and ground state.", "Without a U, the gap in r²SCAN of a compound with moments on an open d shell can be several times too narrow."]}, "run_times": {"this_property": ["r²SCAN relaxation in a fixed cell, 6 runs (36 atoms, 72 k-points, spin-polarised): from 64 s (2 steps) to 2.1 min (5 steps) on 16 vCPUs (AMD EPYC), summing to 9.6 min.", "r²SCAN single point with band energies, 3 runs (36 atoms, 72 k-points, spin-polarised): from 62 s (bands at 37 k-points) to 67 s (bands at 36 k-points) on 16 vCPUs (AMD EPYC), summing to 3.3 min.", "Together these used 3.4 vCPU-hours."]}}